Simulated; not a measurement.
{"formula": "BaO2", "space_group": "I4/mmm", "property": "the electronic and static permittivities, Born charges and optical vibrations at Γ", "method": {"name": "the dielectric response, starting from the crystal as relaxed in RPBE", "program": "our DFT code", "run_in": "RPBE", "as_run": ["Our DFT code calculated the response to a field and the vibrations at Γ by perturbation theory in RPBE, for the relaxed crystal."], "by_quantity": ["birefringence: RPBE, of the electrons alone, at long wavelengths; in size", "refractive index: RPBE, of the electrons alone, at long wavelengths"], "in_general": "Perturbation theory gives the electronic permittivity and, except in most magnets, the Born charges. Where it can't take the ground state's functional, another stands in. Harmonic vibrations give the ions' part. Against measurements, r²SCAN's electronic permittivity was typically 5% off (HSE06's 2%), at worst 31% high or 66% low, and the top frequency 3%. Across 120 crystals, r²SCAN's static permittivity was typically 4% off below 20, and 21% above. Our DFT code gives the electrons' response and force constants. A repeat uses VASP. Our own scripts take slopes where runs give only forces or Berry phases, impose symmetry and sum rules, find the modes, and apply Gonze and Lee's formulas."}, "notes": ["Our DFT code calculated the response to a field and the vibrations at Γ by perturbation theory in RPBE, for the relaxed crystal."], "structure": {"cell": {"a": 3.877, "c": 7.133}, "sites": [["Ba", "2a", 0, 0, 0], ["O", "4e", 0, 0, 0.3943]], "relaxed_in": "RPBE", "starting_structure": "a measured one from the Crystallography Open Database"}, "values": {"electronic_permittivity": 3.41, "static_permittivity": 25.0, "refractive_index": 1.847, "birefringence": 0.012, "lowest_optical_vibration_at_Γ_in_cm⁻¹": 103, "highest_vibration_at_Γ_without_the_longitudinal_shift_in_cm⁻¹": 849, "highest_vibration_at_Γ_with_the_longitudinal_shift_in_cm⁻¹": 849}, "notes_on_the_results": {"notes": ["Electronic permittivity ε∞, with the ions held: 3.40 in the plane of a and b and 3.44 along c, with a mean of 3.41. Well below the gap and above the vibrations, the mean gives a refractive index of 1.847, and the birefringence is 0.012, with the higher index for a field along c.", "Born charges in e, as means over directions: Ba +2.86, O −1.43.", "Static permittivity, with the ions free and the cell held: 24.5 in the plane of a and b and 26.0 along c, with a mean of 25.0. Of the 21.6 that the ions add to the mean, 14.0 comes from the vibration at 121 cm⁻¹ (kinetic energy 81% O and 19% Ba) and 7.52 from that at 106 cm⁻¹ (81% O and 19% Ba). The polar vibrations' mean frequency, weighted by what each adds and taken over inverse squares, is 115 cm⁻¹.", "Optical vibrations at Γ, without the longitudinal shift, in cm⁻¹: 103 (×2), 106*, 121* (×2), 849. Those marked * are infrared-active. The lowest one's kinetic energy is 100% O, and the highest one's 100% O. With the field that a long polar wave brings, the polar vibrations reach 324 cm⁻¹ at most, so the highest frequency is still the 849 of one that isn't polar."]}, "run_times": {"this_calculation": ["Our DFT code, RPBE DFPT Γ-point phonons, permittivity and Born charges with their ground state (3 atoms, 245 k-points): 15 s on 4 vCPUs (Intel Xeon)."]}}